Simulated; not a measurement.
{"formula": "La6IrPt2Br3", "space_group": "C2/m", "property": "Bader charges", "method": {"name": "r²SCAN+rVV10, with Bader's analysis of the density", "program": "our DFT code", "known_error": "In our tests on over 100 crystals, our DFT code's and VASP's mean charges of an element differed by 0.01 e in the median, and by about 0.3 e at most, in perchlorates, where our DFT code's match a calculation with all the electrons."}, "notes": ["A Bader charge is not an oxidation state: in a salt it's usually smaller, and in an alloy it also counts how the atoms share the space.", "Our own script averages the atoms' charges, and gives any maximum of the density on a bond between two like atoms of a non-metal or metalloid to those atoms.", "Electrons between the atoms, as in an electride, count as an atom's unless the density has a maximum there.", "The values leave out spin–orbit coupling."], "structure": {"cell": {"a": 7.417, "b": 12.533, "c": 8.173, "beta": 108.1}, "sites": [["La", "4i", 0.2642, 0, 0.7997], ["La", "8j", 0.2254, 0.1628, 0.2005], ["Ir", "2a", 0, 0, 0], ["Pt", "4g", 0, 0.3333, 0], ["Br", "2d", 0, 0.5, 0.5], ["Br", "4h", 0, 0.1666, 0.5]], "relaxed_in": "r²SCAN+rVV10", "starting_structure": "a calculated one from the Alexandria database"}, "values": {"mean_charges_e": {"La": 1.48, "Ir": -2.18, "Pt": -2.05, "Br": -0.86}, "mean_basin_volumes_Å3": {"La": 24.5, "Ir": 34.0, "Pt": 35.1, "Br": 36.7}}, "ground_state": {"method": "r²SCAN+rVV10", "program": "our DFT code", "energy_above_hull_meV_per_atom": 0, "magnetic_order": "none"}, "run_times": {"this_property": ["Our DFT code, r²SCAN+rVV10 single point with Bader charges (12 atoms, 294 k-points): 22 s on 16 vCPUs (Intel Xeon)."]}}